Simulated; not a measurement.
{"formula": "TbOI", "space_group": "P4/nmm", "property": "band gap", "method": {"name": "HSE06, without phonons or spin–orbit coupling, but for the values that name the coupling", "program": "our DFT code", "known_error": "In our tests on crystals other than halides to which it gave 4 to 6 eV, HSE06 missed 14 measured band gaps by 0.4 eV on average, nearly always too narrow, and 28 edges of absorption by as much, either way."}, "notes": ["HSE06's band edges were sought on its k-mesh, at points where the ground state's bands lie at or near their edges, and where its own levels pointed to a narrower gap. So a place that symmetry doesn't fix is usually taken from those bands, and is only rough.", "Real 4f levels can lie within the gap, and absorb light below it.", "Coordinates of k are in the reciprocal axes of the conventional cell.", "The remaining notes are on the crystal's structure and ground state.", "Tb is calculated as trivalent, with its 4f electrons held in the core, so their moment and levels are left out. Its PAW file is pslibrary's, regenerated with an added f projector that was set by agreement with VASP.", "The ground state's values with spin–orbit coupling are our DFT code's without it, plus the changes that VASP finds in r²SCAN, since our DFT code can't add it with our PAW files that hold 4f electrons in the core."], "caution": "The crystal's structure or ground state is in some doubt; see the notes after the results.", "values": {"band_gap_eV": 4.5, "gap_type": "indirect", "valence_top_at": "near k = (0.33, 0, 0)", "conduction_bottom_at": "near k = (0.41, 0.41, 0)", "least_direct_gap_eV": 4.68, "least_direct_gap_at": "Γ", "band_gap_with_spin_orbit_eV": 4.16, "least_direct_gap_with_spin_orbit_eV": 4.34}, "structure": {"origin_choice": 2, "cell": {"a": 3.93, "c": 9.19}, "sites": [["Tb", "2c", 0.25, 0.25, 0.1198], ["O", "2a", 0.75, 0.25, 0], ["I", "2c", 0.25, 0.25, 0.6755]], "relaxed_in": "r²SCAN+rVV10", "starting_structure": "a calculated one, made by putting other elements into a structure from the Materials Project or the Crystallography Open Database and relaxing it with the learned potential PET-OMat"}, "ground_state": {"method": "r²SCAN+rVV10", "program": "our DFT code", "energy_above_hull_meV_per_atom": 0, "band_gap_eV": 3.91, "band_gap_with_spin_orbit_eV": 3.57, "magnetic_order_without_4f_moments": "none"}, "notes_on_the_results": {"notes": ["The gap with spin–orbit coupling is HSE06's, less the 0.34 eV that the coupling takes from the gap in VASP's r²SCAN on this structure. That is only an estimate, and may be too wide, since VASP's band edges weren't searched for. The least direct gap with it is estimated in the same way. The coupling can't be added in our DFT code, since our PAW files with 4f electrons in the core are only scalar-relativistic.", "The remaining notes are on the crystal's structure and ground state.", "Tb's filled 4f level can really lie above the anions' bands, and narrow the gap greatly. Tb₂O₃'s measured optical gap is 3.8 eV (quoted by Gillen et al., arXiv:1208.0503), while in our test HSE06 gave 5.1 with Tb's 4f shell frozen.", "The ground state's band edges weren't searched for again with spin–orbit coupling, so its gap with that may be too wide."]}, "run_times": {"this_property": ["Our DFT code, HSE06 single point with band energies (6 atoms, 36 k-points, bands at 5 k-points): 29 s on 16 vCPUs (Intel Xeon)."]}}